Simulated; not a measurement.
{"formula": "NiIrSn2", "space_group": "Pnnm", "property": "Mössbauer parameters", "of": {"nucleus": "119Sn"}, "method": {"name": "r²SCAN", "program": "dft", "known_error": "In our tests its isomer shifts missed 27 measured ones by 0.12 mm/s on average, and its splittings were typically a quarter off, and too large for tin(II)."}, "notes": ["The parameters are for atoms at rest. Velocities are for the γ ray of 23.87 keV. The splitting has the sign of eQVzz, for the excited level's tabulated quadrupole moment Q of −132 mb (Stone, IAEA, INDC(NDS)-0833, 2021).", "The isomer shift is against CaSnO₃ or SnO₂, from the density at the nucleus by a straight line that is fitted to the measured shifts of 27 sites. How well it ranks similar crystals hasn't been tested.", "Spin–orbit coupling is left out, which can move the gradients at and beside Ir and Sn. In our tests it moved some heavy elements' by next to nothing, and Bi's in Bi₂Se₃ by over half."], "structure": {"cell": {"a": 5.288, "b": 7.005, "c": 3.978}, "sites": [["Ni", "2a", 0, 0, 0], ["Ir", "2d", 0, 0.5, 0.5], ["Sn", "4g", 0.2551, 0.3316, 0]], "relaxed_in": "r²SCAN", "starting_structure": "a guess, made by putting other elements into another crystal's structure, and relaxing or resizing it with learned potentials"}, "values": {"sites": {"Sn": {"isomer_shift_mm_per_s": 1.74, "quadrupole_splitting_mm_per_s": -1.22, "Vzz_1e21_V_per_m2": 14.3, "asymmetry": 0.45, "Vzz_axis": "at 50° to its shortest bond (to Ni)"}}}, "ground_state": {"method": "r²SCAN", "program": "dft", "energy_above_hull_meV_per_atom": 0, "magnetic_order": "none"}, "notes_on_the_results": {"notes": ["By Löwdin's projections, Sn's valence shell holds 1.48 s and 2.64 p electrons, of which the p orbital along the axis of Vzz holds 0.81 electrons, and the two across it 0.91 each on average. These counts move charge from anions to cations, so they compare only between sites with like neighbours, and to about 0.03 electron. In our tests an imbalance of under 0.2 electron followed the gradient poorly. In a few test crystals an s electron was worth about +3.6 mm/s of shift, and a p electron −0.4."]}, "run_times": {"this_property": ["r²SCAN single point with electric field gradients, 2 runs (8 atoms): 16 s (1,260 k-points) and 30 s (2,640 k-points) on 16 vCPUs (AMD EPYC).", "r²SCAN single point (8 atoms, 630 k-points): 33 s on 4 vCPUs (AMD EPYC).", "Together these used 14 vCPU-minutes."]}}